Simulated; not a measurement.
{"formula": "BaZnF4", "space_group": "Cmc2_1", "property": "the electronic and static permittivities, Born charges and optical vibrations at Γ", "method": {"name": "the dielectric response, starting from the crystal as relaxed in HSE06+D3", "program": "our DFT code", "run_in": "HSE06+D3", "as_run": ["Our DFT code calculated the response to a field and the vibrations at Γ by perturbation theory in HSE06+D3, for the relaxed crystal. The force constants come from a coarser k-mesh than usual, and are corrected by the change that r²SCAN shows between the two."], "by_quantity": ["birefringence: HSE06+D3, of the electrons alone, at long wavelengths; in size", "refractive index: HSE06+D3, of the electrons alone, at long wavelengths"], "in_general": "Perturbation theory gives the electronic permittivity and, except in most magnets, the Born charges. Where it can't take the ground state's functional, another stands in. Harmonic vibrations give the ions' part. Against measurements, r²SCAN's electronic permittivity was typically 5% off (HSE06's 2%), at worst 31% high or 66% low, and the top frequency 3%. Across 120 crystals, r²SCAN's static permittivity was typically 4% off below 20, and 21% above. Our DFT code gives the electrons' response and force constants. A repeat uses VASP. Our own scripts take slopes where runs give only forces or Berry phases, impose symmetry and sum rules, find the modes, and apply Gonze and Lee's formulas."}, "notes": ["Our DFT code calculated the response to a field and the vibrations at Γ by perturbation theory in HSE06+D3, for the relaxed crystal. The force constants come from a coarser k-mesh than usual, and are corrected by the change that r²SCAN shows between the two."], "values": {"electronic_permittivity": 2.32, "static_permittivity": 12.0, "refractive_index": 1.524, "birefringence": 0.031, "lowest_optical_vibration_at_Γ_in_cm⁻¹": 53, "highest_vibration_at_Γ_without_the_longitudinal_shift_in_cm⁻¹": 484, "highest_vibration_at_Γ_with_the_longitudinal_shift_in_cm⁻¹": 499}, "structure": {"cell": {"a": 4.174, "b": 14.529, "c": 5.829}, "sites": [["Ba", "4a", 0, 0.1484, 0], ["Zn", "4a", 0, 0.4131, 0.0407], ["F", "4a", 0, 0.0779, 0.5552], ["F", "4a", 0, 0.3007, 0.2398], ["F", "4a", 0, 0.333, 0.7685], ["F", "4a", 0, 0.4699, 0.3691]], "relaxed_in": "HSE06+D3", "starting_structure": "a measured one from the Crystallography Open Database"}, "notes_on_the_results": {"notes": ["Electronic permittivity ε∞, with the ions held: 2.36 along a, 2.27 along b and 2.33 along c, with a mean of 2.32. Well below the gap and above the vibrations, the mean gives a refractive index of 1.524, and the birefringence is 0.031.", "Born charges in e, as means over directions: Ba +2.64 (principal values +2.31, +2.76 and +2.85), Zn +2.27, F1 −1.22 (principal values −1.68, −1.14 and −0.86), F2 −1.25, F3 −1.23 (principal values −1.42, −1.25 and −1.02), F4 −1.21 (principal values −1.57, −1.04 and −1.03). For a shift and a field along c they are +2.62, +2.33, −1.10, −1.21, −1.40 and −1.25.", "Static permittivity, with the ions free and the cell held: 9.72 along a, 16.8 along b and 9.64 along c, with a mean of 12.0. Of the 9.71 that the ions add to the mean, 3.37 comes from the vibration at 53 cm⁻¹ (kinetic energy 58% Ba and 32% F), 1.33 from that at 176 cm⁻¹ (76% F and 23% Zn) and 0.93 from that at 200 cm⁻¹ (87% F and 11% Ba). The polar vibrations' mean frequency, weighted by what each adds and taken over inverse squares, is 79 cm⁻¹.", "Optical vibrations at Γ, without the longitudinal shift, run from 53 to 484 cm⁻¹, and number 33. The lowest one's kinetic energy is 58% Ba and 32% F, and the highest one's 97% F. With the field that a long polar wave brings, the highest frequency in any direction is 499 cm⁻¹, and that vibration's kinetic energy is 88% F and 11% Zn."]}, "run_times": {"this_calculation": ["Our DFT code, HSE06+D3 DFPT Γ-point phonons with their ground state (12 atoms, 36 k-points): 14 min on 16 vCPUs (AMD EPYC).", "Our DFT code, r²SCAN DFPT Γ-point phonons with their ground state, 2 runs (12 atoms): 1.7 min (36 k-points) and 3.0 min (48 k-points) on 16 vCPUs.", "Our DFT code, HSE06 single point (12 atoms, 20 k-points): 16 s on 16 vCPUs (AMD EPYC).", "Our DFT code, HSE06 DFPT permittivity and Born charges with their ground state (12 atoms, 20 k-points): 2.5 min on 16 vCPUs (AMD EPYC).", "Together these used 5.9 vCPU-hours."]}}